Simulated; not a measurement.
{"formula": "Ag6BiF12", "space_group": "P-1", "property": "surface energy and band edges", "of": {"face": "(0 0 1)", "termination": "Ag, with F at 0.52 Å and AgF at 0.95 Å beneath it as cut"}, "method": {"name": "r²SCAN on a slab, with HSE06 for the band edges that are marked so", "program": "dft", "known_error": "Magnets with a gap are untested, and on ten faces of other crystals ionisation energies were on average 0.8 eV too low in r²SCAN and 0.4 eV off in HSE06, and up to 1.7 and 1.1 too low."}, "notes": ["Those differ slightly, which adds to the error of any difference between the runs, and can by itself fail a check.", "The slab was started in the crystal's magnetic order, and no other was tried at the face.", "The band edges given are the crystal's own.", "The surface stress is rough: in our test on one face of a metal, it went from 0.8 to 1.9 N/m with the mesh and the thickness.", "The moments are sizes, for each element's outermost atoms, however deep those lie. Each is within a sphere whose radius is about 0.4 of its atom's shortest bond, so a change in that bond at the face changes the value by that alone.", "The slab's atoms weren't shaken in DFT, so any distortion that orders the orbitals at the face may have been missed. In our tests with a U on six faces whose ions have a choice of orbitals, shaking lowered two surface energies, by 12 and 23%.", "The slab is bare and stoichiometric. A learned potential (PET-OMat) chose its cut and starting positions, from which r²SCAN relaxed it, with its middle held. A reconstruction may have been missed.", "The remaining notes are on the crystal's structure and ground state.", "r²SCAN can choose the wrong magnetic order, or give one to a crystal that really has none."], "caution": "Some of these results are doubtful; see the notes after them.", "values": {"surface_energy_J_per_m2": 0.29, "ionisation_energy_eV": 6.6, "electron_affinity_eV": 6.34, "ionisation_energy_hse06_eV": 7.19, "electron_affinity_hse06_eV": 6.2, "work_function_eV": 6.45, "gap_at_face_eV": 0.0, "tensile_surface_stress_averaged_over_directions_N_per_m": -0.3, "outer_atoms_move_out_from_slab_middle_A": {"Ag": -1.28}, "moment_within_spheres_of_topmost_atoms_μB": {"Ag": 0.12}, "their_moment_within_spheres_in_the_crystal_μB": {"Ag": 0.03}}, "structure": {"cell": {"a": 6.767, "b": 8.633, "c": 10.451, "alpha": 92.17, "beta": 90.08, "gamma": 106.97}, "sites": [["Ag", "2i", 0.0819, 0.4703, 0.3295], ["Ag", "2i", 0.0925, 0.9916, 0.838], ["Ag", "2i", 0.1887, 0.4027, 0.9823], ["Ag", "2i", 0.1938, 0.8712, 0.4791], ["Ag", "2i", 0.3554, 0.298, 0.6029], ["Ag", "2i", 0.3765, 0.7844, 0.1097], ["Bi", "2i", 0.4542, 0.2133, 0.2365], ["F", "2i", 0.0744, 0.3488, 0.5089], ["F", "2i", 0.0784, 0.5604, 0.143], ["F", "2i", 0.1107, 0.026, 0.612], ["F", "2i", 0.1237, 0.2449, 0.1677], ["F", "2i", 0.1857, 0.944, 0.1808], ["F", "2i", 0.2279, 0.7083, 0.6886], ["F", "2i", 0.2842, 0.2343, 0.8362], ["F", "2i", 0.3143, 0.7211, 0.3578], ["F", "2i", 0.3676, 0.935, 0.892], ["F", "2i", 0.4171, 0.0985, 0.4324], ["F", "2i", 0.44, 0.4305, 0.3469], ["F", "2i", 0.4648, 0.6327, 0.9321]], "relaxed_in": "r²SCAN", "starting_structure": "a calculated one from the Alexandria database", "slab": {"atoms": 152, "thickness_A": 20.9, "surface_cell": {"a": 8.63, "b": 13.53, "gamma": 107.0}}}, "ground_state": {"method": "r²SCAN", "program": "dft", "energy_above_hull_meV_per_atom": 30, "magnetic_order": "antiferromagnetic", "kind_of_order_is_decided_in_this_method": false}, "notes_on_the_results": {"notes": ["Relaxing moves Ag atoms by up to 1.3 Å, so the values are of a face that has rearranged, and may no longer end as it was cut.", "The slab has next to no gap. That may be because its faces have states of their own, but also because its d or f electrons have filled other orbitals than in the crystal, so all its values are doubtful.", "HSE06 was run on a mesh that is coarse for a slab with no gap, so its band edges are less sure.", "The cut breaks 14.3 Ag–F (2.38 to 2.61 Å) bonds per nm², besides 3.6 Ag–F (2.67 Å) contacts, for the two new faces together.", "The values leave out spin–orbit coupling, which takes the crystal's gap from 0.26 to 0.25 eV, and can move both band edges.", "Another cut of this face gives 0.28 J/m².", "The remaining notes are on the crystal's structure and ground state.", "The crystal's relaxation began in space group R-3 with 19 atoms in the primitive cell, and didn't keep that symmetry.", "Against the structure on which the magnetic orders were first compared, the lowest one's relaxation strains the crystal by up to 2.0% and shifts atoms by up to 1.49 Å.", "The ground state's band edges weren't searched for again with spin–orbit coupling, so its gap with that may be too wide.", "Without a U, the gap in r²SCAN of a compound with moments on an open d shell can be several times too narrow."]}, "run_times": {"this_property": ["The learned potential PET-OMat, first guess at the structure, which DFT may not use (76 atoms): 19 s on 4 vCPUs (AMD EPYC).", "The learned potential PET-OMat, screening and relaxations of candidate slabs, 6 runs: from 8 s (at most 96 atoms) to 11 min (at most 178 atoms, 7 faces) on 16 vCPUs, summing to 28 min.", "r²SCAN relaxation in a fixed cell, 9 runs (spin-polarised, cell with vacuum): from 2.5 min (76 atoms, 6 k-points, 18 steps) to 17 min (152 atoms, 15 k-points, 8 steps) on 16 vCPUs, summing to 75 min.", "r²SCAN relaxation in a fixed cell (228 atoms, 4 k-points, spin-polarised, cell with vacuum, 8 steps): 11 min on 32 vCPUs (Intel Xeon).", "r²SCAN single point, 15 runs (spin-polarised): from 61 s (76 atoms, 6 k-points, cell with vacuum) to 20 min (152 atoms, 28 k-points, cell with vacuum) on 16 vCPUs, summing to 1.7 h.", "r²SCAN single point with band energies, 6 runs (spin-polarised): from 25 s (76 atoms, 4 k-points, bands at 1 k-point) to 31 min (228 atoms, 9 k-points, bands at 14 k-points, cell with vacuum) on 16 vCPUs (Intel Xeon), summing to 1.7 h.", "HSE06 single point with band energies (76 atoms, 4 k-points, bands at 3 k-points, spin-polarised): 3.0 min on 32 vCPUs (AMD EPYC).", "PBEsol+U single point, 2 runs (76 atoms, 4 k-points, spin-polarised): 19 to 21 s each on 16 vCPUs (AMD EPYC).", "PBEsol+U search for the lowest filling of the orbitals (76 atoms, 4 k-points, spin-polarised, light settings): 63 s on 16 vCPUs (AMD EPYC).", "HSE06 single point with band energies (76 atoms, 4 k-points, bands at 3 k-points, spin-polarised): 61 min on 32 vCPUs (AMD EPYC).", "HSE06 single point, 2 runs (76 atoms, spin-polarised, cell with vacuum): 15 min (6 k-points) and 18 min (4 k-points) on 16 vCPUs.", "r²SCAN relaxation in a fixed cell (152 atoms, 4 k-points, spin-polarised, cell with vacuum, 18 steps): 4.7 h on 32 vCPUs (Intel Xeon).", "Together these used 282 vCPU-hours.", "These runs were for 5 cuts of its faces together."]}}